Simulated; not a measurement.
{"material": "Pm-3m Cu₃Au(100) on Pm-3m NbO(100)", "family": "joints between two conductors", "design": {"substrate": "NbO", "film": "Cu3Au", "fit": 1}, "method": "One abrupt interface between two stoichiometric slabs in vacuum, at 0 K, with the film strained to the substrate. Indices are on the axes of each space group's standard setting. Each crystal was relaxed beforehand in r²SCAN+rVV10 in VASP. The learned potential PET-MAD ranked its faces and endings, and with D3 chose the arrangement, and but for magnetic metals and some other magnets set the film's thinning and inner displacements and each slab's far face, which DFT holds as they are. r²SCAN+rVV10 in our DFT code (PAW, 480 eV, dipole correction) relaxed up to 6 Å on each side of the interface, and the same atoms of each slab alone, for up to three pairs of endings. The values are those of the pair with the highest work of separation less the cost of its two cuts, which is the potential's less what the bare slabs gain in DFT.", "check_against_measurements": {"summary": "The works were compared with published values for 30 pairs. The 6 pairs of solid elements, whose values rest on estimated surface energies, were 0.27 J/m² off (root mean square), but the 24 of a metal on a carbide, nitride or boride, mostly measured as liquid drops and then raised by 28% (the median by which the solid metals' calculated surface energies exceed their liquids' measured surface tensions), were 1.3 J/m² too high on average, and their differences hardly beat predicting none (1.15 against 1.26 J/m²). The work functions of 41 faces, nearly all of elements, were 0.31 eV off, and 0.11 eV too low on average. Works between other compounds, and the distance, are unchecked. About a fifth of the library was added after this comparison: most of its magnets, ordered alloys and semimetals, every crystal of over 24 atoms, and those with Pr, Nd or a noble gas.", "properties": {"work of separation": {"bar": "missed, with an error in a change of 1.18 J/m², against a bar of 0.45 and 1.44 for predicting no change", "least_change_taken_as_resolved": "1.45 J/m²"}, "contact potential": {"bar": "missed, with an error in a change of 0.41 eV, against a bar of 0.30 and 0.82 for predicting no change", "least_change_taken_as_resolved": "0.45 eV"}}}, "warnings": ["Nothing tests how far the two crystals would react in time, or whether this interface could be grown. Other faces, endings or oxygen contents can give very different values."], "substrate": {"formula": "NbO", "space_group": "Pm-3m", "lattice_lengths_A": [4.208, 4.208, 4.208], "face": "(100)", "cells_in_the_ending": 1, "outer_planes_before_relaxing": "Nb₂O, NbO₂ at 2.1 Å", "on_the_relaxed_bare_face": "each element's outermost atom lies at a depth of 0.0 Å for O and 0.4 Å for Nb", "bare_work_function_eV": 3.38}, "film": {"formula": "Cu3Au", "space_group": "Pm-3m", "lattice_lengths_A": [3.726, 3.726, 3.726], "face": "(100)", "cells_in_the_ending": 1, "outer_planes_before_relaxing": "Cu₂, CuAu at 1.9 Å", "on_the_relaxed_bare_face": "each element's outermost atom lies at a depth of 0.0 Å for Cu and 1.8 Å for Au", "note": "The lattice lengths are the unstrained crystal's, and the bare levels the strained film's.", "bare_work_function_eV": 4.5}, "fit": "5 cells of Cu₃Au(100) on 4 of NbO(100), with [02-1] along [010], in 70.8 Å² and 152 atoms; the film is strained by +1.0% and +1.0% in the plane and −1.3% along its normal", "values": {"work_of_separation_J_per_m2": 3.29, "shortest_distance_across_A": 2.29, "contact_potential_eV": 1.12}, "standard_errors": {}, "definitions": {"work_of_separation_J_per_m2": "The energy to part the interface into two relaxed slabs, with the film still strained.", "shortest_distance_across_A": "The shortest distance between an atom of the substrate and one of the film.", "contact_potential_eV": "The film's work function less the substrate's, on the bare faces that join."}, "search": ["the learned potential PET-MAD, with D3's dispersion, relaxed 32 placings of 4 pairs of endings, and has a work of separation of 3.56 J/m² for this one", "NbO ends, before relaxing and in one cell of its face, in Nb₂O, NbO₂ at 2.1 Å", "Cu₃Au ends, before relaxing and in one cell of its face, in Cu₂, CuAu at 1.9 Å"], "other_endings": ["in the same DFT with Cu₃Au ending in CuAu, Cu₂ at 1.9 Å, which ranks 0.22 J/m² behind: contact potential +1.47 eV and work of separation 3.07 J/m², with a bare work function of 4.86 eV for Cu₃Au and Cu–O nearest across (its joined cell's furthest atom, of O, moved 0.39 Å)"], "bonding": "shortest distance across 2.29 Å (Cu–O, the film's atom first); contacts within 1.17 times their covalent radii and 0.7 Å of both atoms' shortest: Cu–O 2.8 per nm² at 2.29 Å, Cu–Nb 22.6 per nm² at 2.53–2.84 Å", "structure": {"cell_A": [[8.417, 0.0, 0.0], [0.0, 8.417, 0.0], [0.0, 0.0, 40.32]], "symbols": "Nb O O Nb Nb O Nb O O Nb Nb O Nb O O Nb Nb O Nb O O Nb Nb O Nb O O Nb Nb O Nb O O Nb Nb O Nb O O Nb Nb O Nb O O Nb Nb O Nb O O Nb Nb O Nb O O Nb Nb O Nb O O Nb Nb O Nb O O Nb Nb O Cu Au Cu Cu Cu Au Cu Cu Cu Au Cu Cu Cu Au Cu Cu Cu Au Cu Cu Cu Au Cu Cu Cu Au Cu Cu Cu Au Cu Cu Cu Au Cu Cu Cu Au Cu Cu Cu Au Cu Cu Cu Au Cu Cu Cu Au Cu Cu Cu Au Cu Cu Cu Au Cu Cu Cu Au Cu Cu Cu Au Cu Cu Cu Au Cu Cu Cu Au Cu Cu Cu Au Cu Cu", "substrate_atoms": 72, "positions_from_the_learned_potential_A": [[2.1, 2.12, 7.51], [2.1, 0.01, 7.38], [8.41, 2.11, 7.38], [8.41, 2.11, 9.4], [2.1, 8.41, 9.4], [8.41, 0.01, 9.57], [2.1, 2.11, 11.67], [2.09, 0.01, 11.59], [8.41, 2.11, 11.6], [0.07, 2.11, 13.71], [2.1, 0.11, 13.7], [8.41, 0.0, 13.72], [2.11, 2.11, 15.75], [2.07, 0.0, 15.82], [0.0, 2.09, 15.82], [8.11, 2.14, 17.96], [2.13, 0.24, 17.94], [8.42, 0.0, 17.96], [2.1, 6.32, 7.51], [2.1, 4.21, 7.38], [8.41, 6.32, 7.38], [8.41, 6.32, 9.4], [2.1, 4.2, 9.4], [8.41, 4.21, 9.57], [2.1, 6.32, 11.67], [2.09, 4.22, 11.59], [8.41, 6.32, 11.6], [8.35, 6.31, 13.71], [2.1, 4.1, 13.7], [8.41, 4.21, 13.72], [2.11, 6.32, 15.93], [2.12, 4.22, 15.81], [8.42, 6.34, 15.82], [0.31, 6.29, 17.96], [2.08, 4.0, 17.92], [0.0, 4.21, 17.65], [6.31, 2.12, 7.51], [6.3, 0.01, 7.38], [4.2, 2.11, 7.38], [4.2, 2.11, 9.4], [6.31, 8.41, 9.4], [4.2, 0.01, 9.57], [6.31, 2.11, 11.67], [6.3, 0.01, 11.59], [4.2, 2.11, 11.6], [4.14, 2.11, 13.71], [6.31, 8.3, 13.7], [4.21, 0.0, 13.72], [6.32, 2.1, 15.93], [6.33, 0.0, 15.82], [4.21, 2.13, 15.83], [4.54, 2.08, 17.97], [6.29, 8.18, 17.94], [4.21, 0.0, 17.65], [6.31, 6.32, 7.51], [6.3, 4.21, 7.38], [4.2, 6.32, 7.38], [4.2, 6.32, 9.4], [6.31, 4.2, 9.4], [4.2, 4.21, 9.57], [6.31, 6.32, 11.67], [6.3, 4.22, 11.59], [4.2, 6.32, 11.6], [4.28, 6.32, 13.71], [6.31, 4.32, 13.7], [4.21, 4.21, 13.71], [6.31, 6.32, 15.75], [6.29, 4.21, 15.81], [4.21, 6.29, 15.83], [3.89, 6.34, 17.97], [6.34, 4.43, 17.93], [4.21, 4.21, 17.96], [4.22, 0.0, 32.8], [5.06, 2.53, 32.94], [5.91, 0.85, 31.11], [3.38, 1.69, 31.11], [4.22, 0.0, 29.28], [5.06, 2.53, 29.27], [5.9, 0.85, 27.46], [3.38, 1.69, 27.46], [4.22, 0.0, 25.62], [5.06, 2.53, 25.62], [5.9, 0.86, 23.8], [3.36, 1.68, 23.8], [4.22, 0.0, 21.98], [5.03, 2.54, 21.99], [5.89, 0.92, 20.16], [3.3, 1.65, 20.16], [5.9, 5.05, 32.8], [6.74, 7.58, 32.94], [7.59, 5.9, 31.11], [5.06, 6.74, 31.11], [5.9, 5.05, 29.28], [6.74, 7.58, 29.27], [7.58, 5.9, 27.46], [5.06, 6.74, 27.46], [5.9, 5.05, 25.62], [6.74, 7.58, 25.62], [7.58, 5.88, 23.78], [5.07, 6.74, 23.8], [5.89, 5.03, 21.99], [6.75, 7.6, 21.98], [7.4, 5.86, 20.12], [5.13, 6.77, 20.16], [0.85, 6.74, 32.8], [1.69, 0.84, 32.94], [2.54, 7.58, 31.11], [0.01, 0.0, 31.11], [0.85, 6.74, 29.28], [1.69, 0.85, 29.27], [2.53, 7.58, 27.46], [0.01, 0.0, 27.46], [0.85, 6.74, 25.62], [1.69, 0.85, 25.62], [2.54, 7.56, 23.79], [0.01, 0.01, 23.83], [0.83, 6.74, 21.99], [1.68, 0.82, 21.98], [2.54, 7.5, 20.16], [0.01, 8.41, 20.14], [2.54, 3.37, 32.8], [3.38, 5.89, 32.94], [4.22, 4.21, 31.11], [1.69, 5.05, 31.11], [2.53, 3.37, 29.28], [3.38, 5.9, 29.27], [4.22, 4.21, 27.46], [1.69, 5.05, 27.46], [2.53, 3.37, 25.62], [3.38, 5.9, 25.62], [4.22, 4.21, 23.83], [1.68, 5.06, 23.78], [2.54, 3.39, 21.99], [3.41, 5.89, 21.98], [4.21, 4.21, 20.14], [1.68, 5.21, 20.14], [7.59, 1.69, 32.8], [0.01, 4.21, 32.94], [0.86, 2.53, 31.11], [6.74, 3.37, 31.11], [7.58, 1.69, 29.28], [0.01, 4.21, 29.27], [0.85, 2.53, 27.46], [6.74, 3.37, 27.46], [7.58, 1.69, 25.62], [0.01, 4.21, 25.62], [0.85, 2.54, 23.78], [6.76, 3.36, 23.78], [7.61, 1.68, 21.98], [0.01, 4.21, 21.91], [1.03, 2.56, 20.12], [6.75, 3.22, 20.14]], "relaxed_positions_A": [[2.1, 2.12, 7.51], [2.1, 0.01, 7.38], [8.41, 2.11, 7.38], [8.41, 2.11, 9.4], [2.1, 8.41, 9.4], [8.41, 0.01, 9.57], [2.1, 2.11, 11.67], [2.09, 0.01, 11.59], [8.41, 2.11, 11.6], [-0.02, 2.11, 13.7], [2.1, 0.02, 13.7], [8.41, 0.0, 13.69], [2.1, 2.11, 15.74], [2.08, 0.01, 15.79], [-0.01, 2.1, 15.79], [8.11, 2.13, 17.92], [2.13, 0.32, 17.95], [8.41, 0.0, 17.79], [2.1, 6.32, 7.51], [2.1, 4.21, 7.38], [8.41, 6.32, 7.38], [8.41, 6.32, 9.4], [2.1, 4.2, 9.4], [8.41, 4.21, 9.57], [2.1, 6.32, 11.67], [2.09, 4.22, 11.59], [8.41, 6.32, 11.6], [8.42, 6.32, 13.7], [2.1, 4.2, 13.7], [8.41, 4.21, 13.7], [2.1, 6.32, 15.74], [2.11, 4.2, 15.79], [8.42, 6.33, 15.79], [0.29, 6.29, 17.92], [2.07, 3.92, 17.92], [-0.01, 4.21, 17.59], [6.31, 2.12, 7.51], [6.3, 0.01, 7.38], [4.2, 2.11, 7.38], [4.2, 2.11, 9.4], [6.31, 8.41, 9.4], [4.2, 0.01, 9.57], [6.31, 2.11, 11.67], [6.3, 0.01, 11.59], [4.2, 2.11, 11.6], [4.21, 2.11, 13.7], [6.31, 8.41, 13.7], [4.2, 0.0, 13.7], [6.31, 2.11, 15.74], [6.32, -0.0, 15.79], [4.21, 2.12, 15.79], [4.52, 2.08, 17.94], [6.28, 8.11, 17.95], [4.2, 0.0, 17.59], [6.31, 6.32, 7.51], [6.3, 4.21, 7.38], [4.2, 6.32, 7.38], [4.2, 6.32, 9.4], [6.31, 4.2, 9.4], [4.2, 4.21, 9.57], [6.31, 6.32, 11.67], [6.3, 4.22, 11.59], [4.2, 6.32, 11.6], [4.19, 6.31, 13.7], [6.3, 4.22, 13.7], [4.2, 4.21, 13.69], [6.3, 6.32, 15.74], [6.3, 4.22, 15.79], [4.19, 6.3, 15.79], [3.89, 6.35, 17.95], [6.33, 4.51, 17.92], [4.2, 4.21, 17.79], [4.21, 0.0, 32.8], [5.05, 2.52, 32.94], [5.9, 0.85, 31.11], [3.37, 1.69, 31.11], [4.21, 0.0, 29.28], [5.05, 2.53, 29.27], [5.89, 0.84, 27.46], [3.36, 1.69, 27.46], [4.21, 0.0, 25.62], [5.05, 2.53, 25.62], [5.88, 0.86, 23.77], [3.35, 1.67, 23.77], [4.21, 0.0, 21.9], [5.02, 2.54, 21.96], [5.9, 0.91, 20.13], [3.31, 1.69, 20.13], [5.89, 5.05, 32.8], [6.73, 7.58, 32.94], [7.58, 5.9, 31.11], [5.05, 6.74, 31.11], [5.89, 5.05, 29.28], [6.73, 7.58, 29.27], [7.57, 5.89, 27.46], [5.05, 6.74, 27.46], [5.89, 5.05, 25.62], [6.73, 7.58, 25.62], [7.57, 5.87, 23.75], [5.06, 6.75, 23.77], [5.89, 5.03, 21.94], [6.74, 7.61, 21.95], [7.42, 5.92, 20.08], [5.1, 6.73, 20.13], [0.84, 6.73, 32.8], [1.68, 0.84, 32.94], [2.53, 7.58, 31.11], [-0.0, 0.0, 31.11], [0.84, 6.74, 29.28], [1.68, 0.84, 29.27], [2.52, 7.58, 27.46], [-0.0, 0.0, 27.46], [0.84, 6.74, 25.62], [1.68, 0.84, 25.62], [2.53, 7.57, 23.77], [-0.0, 0.0, 23.8], [0.81, 6.74, 21.94], [1.67, 0.81, 21.96], [2.51, 7.52, 20.13], [-0.0, 8.42, 20.08], [2.53, 3.37, 32.8], [3.37, 5.89, 32.94], [4.21, 4.21, 31.11], [1.68, 5.05, 31.11], [2.52, 3.37, 29.28], [3.36, 5.89, 29.27], [4.21, 4.21, 27.46], [1.68, 5.05, 27.46], [2.52, 3.37, 25.62], [3.36, 5.89, 25.62], [4.21, 4.21, 23.81], [1.66, 5.05, 23.75], [2.52, 3.39, 21.95], [3.4, 5.88, 21.96], [4.2, 4.21, 20.08], [1.7, 5.21, 20.08], [7.58, 1.68, 32.8], [-0.0, 4.21, 32.94], [0.85, 2.53, 31.11], [6.73, 3.37, 31.11], [7.57, 1.69, 29.28], [-0.0, 4.21, 29.27], [0.84, 2.53, 27.46], [6.73, 3.37, 27.46], [7.57, 1.69, 25.62], [-0.0, 4.21, 25.62], [0.84, 2.55, 23.75], [6.76, 3.37, 23.75], [7.6, 1.69, 21.94], [-0.0, 4.21, 21.83], [1.0, 2.51, 20.08], [6.71, 3.22, 20.08]], "largest_force_eV_per_A": 0.065}, "run_times": ["structure search with the learned potential PET-MAD and D3 (152 atoms): 355 s on 16 vCPUs (AMD EPYC).", "r²SCAN+rVV10 relaxation of a slab in our DFT code, 5 runs (72 to 152 atoms): 59 to 878 s each on 16 vCPUs (AMD EPYC, Intel Xeon).", "r²SCAN+rVV10 single point of a slab in our DFT code, 5 runs (72 to 152 atoms): 62 to 504 s each on 16 vCPUs (AMD EPYC)."]}